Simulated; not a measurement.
{"formula": "Mg(SH)I", "space_group": "P6_3mc", "property": "refractive index and optical absorption", "method": {"name": "r²SCAN with spin–orbit coupling, by independent particles, with the shift that would give HSE06's gap without the coupling, and without excitons, local fields or phonons", "program": "dft", "known_error": "In our tests it missed 15 measured gaps of compounds of Tl, Pb or Bi by 0.4 eV on average, mostly too low, and eight refractive indices were 4% too high."}, "notes": ["Each transition is smeared by 0.1 eV, which limits how well an onset is placed.", "Local fields would lower the index and the absorption most for light polarised perpendicular to its layers. In our tests on four layered semiconductors, that index less the one within the layers was 0.2 to 0.6 too high, so a large birefringence may be half the real one, and a small one many times too small or of the wrong sign.", "The remaining notes are on the crystal's structure and ground state.", "The gap in r²SCAN+rVV10 is typically 20 to 30% too narrow, by our tests.", "With spin–orbit coupling a gap in r²SCAN+rVV10 is usually too narrow, so it needn't be nearer the real one than the gap without."], "values": {"refractive_index_at_long_wavelengths": 2.02, "electronic_permittivity": 4.08, "refractive_index_at_589_nm": 2.08, "birefringence_at_long_wavelengths": 0.004, "birefringence_at_589_nm": 0.005, "abbe_number": 24, "onset_of_direct_absorption_at_1_per_μm_eV": 4.42, "onset_above_band_gap_eV": 0.46, "onset_of_direct_absorption_at_10_per_μm_eV": 4.97, "direct_absorption_at_589_nm_per_μm": 0, "efficiency_of_an_ideal_solar_cell_0.5_μm_thick_by_direct_absorption_percent": 0.0}, "structure": {"cell": {"a": 4.053, "c": 12.774}, "sites": [["Mg", "2b", "1/3", "2/3", 0], ["H", "2a", 0, 0, 0.1879], ["S", "2a", 0, 0, 0.0825], ["I", "2b", "1/3", "2/3", 0.3551]], "relaxed_in": "r²SCAN+rVV10", "starting_structure": "a calculated one, made by putting other elements into a structure from the Materials Project or the Crystallography Open Database and relaxing it with the learned potential PET-OMat"}, "ground_state": {"method": "r²SCAN+rVV10", "program": "dft", "energy_above_hull_meV_per_atom": 20, "magnetic_order": "none"}, "notes_on_the_results": {"notes": ["Every transition is moved up by 0.30 eV, which without the coupling would make the least direct gap 4.41 eV, as in HSE06. The coupling narrows r²SCAN's least direct gap by 0.34 eV, to 3.76 eV, which the shift makes 4.06 eV. It narrows r²SCAN's band gap by 0.34 eV, and the same change turns the 4.31 eV in HSE06 into 3.97 eV.", "Direct absorption that is under 1 per μm, but can still matter in a thick piece, begins at the least direct gap of 4.06 eV.", "Some polarisation reaches 1 per μm at 4.37 eV, and at 4.90 eV all of them do, a spread of 0.53 eV. By axis, it is first reached at 4.37 eV across c and 4.90 eV along c.", "Up to 11 eV, the mean ε₂, smoothed by 0.1 eV, has a peak of 8.9 at 6.8 eV.", "Without the coupling, by the same functional and shift, absorption would reach 1 per μm at 4.67 eV, which is 0.36 eV above its band gap of 4.31 eV; the spread between polarisations would be 0.66 eV; the index at 589 nm would be 2.08; the Abbe number would be 24.3; a film's efficiency would be 0.0%.", "The onsets share the error of HSE06's gap. In our tests on crystals other than halides to which it gave 4 to 6 eV, HSE06 missed 14 measured band gaps by 0.4 eV on average, nearly always too narrow, and 28 edges of absorption by as much, either way."]}, "run_times": {"this_property": ["r²SCAN single point, 2 runs (8 atoms): 6 s (72 k-points) and 13 s (243 k-points) on 4 vCPUs.", "r²SCAN single point with band energies, 2 runs (8 atoms, 72 k-points): 11 s (bands at 49 k-points) and 17 s (bands at 8 k-points) on 4 vCPUs (Intel Xeon).", "HSE06 single point with band energies (8 atoms, 50 k-points, bands at 2 k-points): 11 s on 16 vCPUs (AMD EPYC).", "r²SCAN+SOC single point with band energies (8 atoms, 72 k-points, with a search for the band edges over many further k-points): 7 s on 16 vCPUs (AMD EPYC).", "r²SCAN+SOC single point with independent-particle optics (8 atoms, 147 k-points, 31,752-point k-mesh for the optics, 138 bands): 10 min on 16 vCPUs (AMD EPYC).", "r²SCAN single point with independent-particle optics (8 atoms, 147 k-points, 31,752-point k-mesh for the optics, 69 bands): 1.7 min on 16 vCPUs (AMD EPYC).", "r²SCAN single point with independent-particle optics (8 atoms, 147 k-points, 69 bands, k·p interpolation between the k-points): 26 s on 4 vCPUs (AMD EPYC).", "Together these used 3.3 vCPU-hours."]}}